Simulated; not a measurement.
{"formula": "RbAuSe", "space_group": "Cmcm", "property": "point defect", "of": {"defect": "Rb vacancy"}, "method": {"name": "HSE06 supercell at one k-point, with the atoms held where r²SCAN+rVV10 left them after a search in PBEsol, and corrected for its size", "program": "VASP 6.6.1, with our DFT code for the band gap and the permittivities, and pydefect 0.10.1 for the correction", "known_error": "This sort of defect wasn't checked systematically, but donors' levels deeper than 0.1 eV were 0.3 eV from measured ones on average, and anion vacancies' 0.5 eV; it binds localised holes less deeply than our study in r²SCAN, by up to 2 eV in the widest gaps."}, "notes": ["Charges from +1 to −1 were calculated, in a supercell of 48 atoms whose images lie 12.6 Å apart. There, at one mean-value k-point, away from Γ, VASP relaxed five defect structures with PBEsol, and then, with r²SCAN+rVV10, the best at each charge that the defect held. A relaxation stops, often at its first step in the second functional, once it is predicted to gain under 4 meV more in the first or 8 meV in the second, and that gain is counted. One that runs out of steps may have up to 50 meV left. The size correction (after Kumagai and Oba) uses a static permittivity of 5.3 to 9.5 by axis.", "The remaining notes are on the crystal's structure and ground state.", "The gap in r²SCAN+rVV10 is typically 20 to 30% too narrow, by our tests.", "With spin–orbit coupling a gap in r²SCAN+rVV10 is usually too narrow, so it needn't be nearer the real one than the gap without."], "caution": "Some of these results are doubtful; see the notes after them.", "structure": {"cell": {"a": 6.719, "b": 8.348, "c": 6.688}, "sites": [["Rb", "4c", 0, 0.3686, 0.25], ["Au", "4a", 0, 0, 0], ["Se", "4c", 0, 0.788, 0.25]], "relaxed_in": "r²SCAN+rVV10", "starting_structure": "a measured one from the Crystallography Open Database"}, "values": {"host_band_gap_eV": 2.66, "stable_charges": [0, -1], "further_charges_may_be_stable": true, "transition_levels": [{"charges": "0/-1", "above_valence_band_eV": null, "below_conduction_band_eV": null}]}, "ground_state": {"method": "r²SCAN+rVV10", "program": "our DFT code", "energy_above_hull_meV_per_atom": 0, "magnetic_order": "none"}, "notes_on_the_results": {"notes": ["VASP then ran HSE06 on two of the defect's structures and on the perfect cell, with the atoms held. Those are the states that were stable in r²SCAN or might become so, and the hybrid hasn't tested any other charge. The valence-band top is the perfect cell's highest level, moved by r²SCAN's step from its k-point to the true top, and the gap of 2.7 eV is HSE06's by our DFT code. These values leave out spin–orbit coupling, which narrows the ground state's gap by 0.10 eV.", "As the Fermi level rises through the gap, the defect's charge goes from 0 to −1. (0/−1) isn't settled: at a charge of 0, the study in r²SCAN, with self-interaction taken out, traps its hole, and the hybrid binds it less than that study does, and by under 0.6 eV if at all, on a structure from that study. It isn't known whether the defect can turn positive.", "Counting from the valence-band top, the study from r²SCAN+rVV10's energies, in the same gap, has (0/−1) at 0.40 eV. That study's energy at a charge of 0 isn't plain r²SCAN's, whose self-interaction tends to spread a carrier. The trapped hole's energy is taken from its orbital, as calculated in the same structure without that carrier.", "At a charge of −1, its 5 nearest Se (at first 3.43 to 3.59 Å away) move about 0.05 Å outwards, its 6 nearest Au (at first 3.50 to 3.91 Å away) move by under 0.05 Å on average, and its 2 nearest Rb (at first 4.00 Å away) move about 0.4 Å inwards.", "With self-interaction taken out, the study in r²SCAN traps a hole 0.40 eV from the valence-band top, at a charge of 0. Methods can differ by half an eV or more on such a carrier, even on one structure.", "These further numbers aren't settled. A state at a charge of 0 isn't counted, since a carrier is bound less than in r²SCAN with its self-interaction taken out. If it is counted, then by HSE06's own states, at 0 and −1, (0/−1) lies 0.02 eV above the valence-band top.", "No starting structure put a second hole into the first one's distortion, so a state with two may lie lower than any here, which would deepen its level or add one.", "HSE06 often makes so wide a gap too narrow, by a few tenths of an eV or, in the widest, by over 2 eV, so levels may lie further from one edge or both than is given, and one just inside the true gap may be missed."]}, "run_times": {"this_property": ["Our DFT code, r²SCAN single point, 2 runs (6 atoms): 6 s (60 k-points) and 6 s (192 k-points) on 4 vCPUs (AMD EPYC).", "Our DFT code, r²SCAN single point with band energies, 4 runs (6 atoms, 60 k-points): from 6 s to 8 s (both of those: bands at 16 k-points) on 4 vCPUs (AMD EPYC), summing to 29 s.", "Our DFT code, HSE06 single point with band energies (6 atoms, 64 k-points, bands at 3 k-points): 50 s on 16 vCPUs (AMD EPYC).", "Our DFT code, r²SCAN single point with band energies (6 atoms, 108 k-points, bands at 4 k-points): 8 s on 4 vCPUs (AMD EPYC).", "Our DFT code, r²SCAN DFPT Γ-point phonons, permittivity and Born charges with their ground state (6 atoms, 72 k-points, further k-points of its own for the field's response): 24 s on 16 vCPUs (AMD EPYC).", "pydefect, finite-size charge corrections, 13 runs: 2 to 3 s each on 4 vCPUs, summing to 36 s.", "Its runs, timed or not, include those on the perfect crystal, and the semilocal search for the defect's structures."]}}